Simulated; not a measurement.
{"material": "amorphous Sn₄₁Zn₄₀In₁₉ oxide", "family": "amorphous oxide semiconductors", "design": {"base": "Sn", "second": "Zn", "second_percent": 40, "third": "In", "third_percent": 19, "fourth": null, "fourth_percent": 0}, "nominal_atomic_percent": {"In": 7.58, "O": 60.08, "Sn": 16.37, "Zn": 15.97}, "method": "One cell of this glass, which learned potentials quenched from the melt and DFT then relaxed. One cell's values scatter about the glass's. Springs kept the hot anions from pairing. So fast a quench leaves more disorder than a real glass has, and the composition may really crystallise or unmix. VASP then calculated the cells in r²SCAN+rVV10 at one k-point, without spin. A cell counts as relaxed if no force is over 0.15 eV/Å. A learned potential proposes how the ions follow a strain or a field, and directions in which it slides are pinned. That can leave one cell's modulus a fifth too high. The moduli are Voigt's averages, an upper bound. Neighbours are counted within 1.32 times the cation's usual distance to its three nearest anions, and their means are over the cations. The mean bond length averages each kind of bond's median. The formation energy is from the elements' crystals and molecules, whose runs had their own cutoff and k-meshes, with no correction. The electrons' responses are plain r²SCAN's. ε∞ is from our DFT code, by perturbation theory on a 3×3×3 mesh, with the cells as VASP had relaxed them. The ions' part of κ is VASP's, with Born charges from a finite field at one k-point. The spectrum is VASP's, of independent electrons on a 3×3×3 mesh, with the empty bands raised by HSE06's shift. Tauc's line is fitted where α is 30,000 to 200,000 per cm, and no gap is given where it ends well below the cells' lowest transitions. The index is at 633 nm, from our DFT code's ε∞, with that spectrum's dispersion.", "check_against_measurements": {"summary": "Against measurements on dense films and bulk glasses of oxides and oxynitrides, this method's mean error, and its root-mean-square error in a change, were: density 1% low and 5% (45 cases); Young's modulus 18% low and 21% (29 cases); index 1% high and 3% (34 cases); dielectric constant κ 3% low and 37% (76 cases); Tauc gap 13% low and 23% (31 cases, and 1 with no value). Over amorphous materials of all sorts, they were 1% high and 2% for 50 bond lengths, and 1% high and 13% for 53 coordination numbers. No formation energy or thermal conductivity was compared. Those cases had ε∞ from VASP's finite field at one k-point, so the index and κ with our DFT code's ε∞ haven't been compared with measurements.", "properties": {"density": {"bar": "met", "least_change_taken_as_resolved": "12%"}, "Young's modulus": {"bar": "missed, with an error in a change of 21% (23% among films), against a bar of 11% and 64% for predicting no change", "least_change_taken_as_resolved": "26%"}, "refractive index": {"bar": "missed, with an error in a change of 4.1% among films, against a bar of 3.5% and 19% for predicting no change", "least_change_taken_as_resolved": "7%"}, "dielectric constant κ": {"bar": "missed, with an error in a change of 37% (45% among films), against a bar of 15% and 90% for predicting no change", "least_change_taken_as_resolved": "57%"}, "mean bond length": {"bar": "missed, with an error in a change of 2.7% among films, against a bar of 2% and 22% for predicting no change", "least_change_taken_as_resolved": "4%"}, "mean coordination number": {"bar": "missed, with an error in a change of 13% (15% among films), against a bar of 10% and 69% for predicting no change", "least_change_taken_as_resolved": "17%"}}}, "atoms_in_the_cell": {"In": 8, "O": 60, "Sn": 16, "Zn": 16}, "density_g_per_cm3": 6.379, "youngs_modulus_gpa": 115.753, "mean_coordination": 5.3, "mean_bond_length_angstrom": 2.071, "formation_energy_ev_per_atom": -1.699, "static_dielectric_constant": 14.837, "refractive_index": 2.139, "bulk_modulus_gpa": 110.36, "shear_modulus_gpa": 43.674, "electronic_dielectric_constant": 4.325, "hse06_gap_between_levels_at_gamma_ev": 2.068, "failures": [], "structure_from_the_learned_potential": {"cubic_cell_side_angstrom": 10.811, "positions_angstrom": {"In": [[7.974, 6.082, 9.643], [1.205, 4.612, 7.042], [6.354, 10.28, 5.277], [2.133, 9.449, 0.291], [4.547, 5.159, 7.934], [7.778, 3.614, 0.835], [4.043, 2.264, 6.43], [0.614, 7.5, 4.582]], "O": [[0.298, 3.04, 8.069], [2.735, 9.191, 2.257], [8.522, 7.397, 7.851], [3.424, 6.336, 1.632], [5.834, 6.728, 8.559], [8.498, 4.817, 7.892], [3.085, 4.051, 6.796], [7.023, 10.106, 3.311], [10.655, 2.67, 4.778], [8.453, 9.79, 8.6], [3.8, 0.063, 0.025], [7.56, 5.009, 5.301], [5.701, 3.547, 7.412], [10.778, 5.582, 5.795], [1.119, 4.505, 0.741], [5.534, 4.798, 2.46], [2.75, 7.268, 4.469], [5.233, 8.484, 1.399], [5.86, 1.133, 6.293], [6.029, 8.574, 6.456], [7.042, 8.018, 10.289], [0.447, 5.874, 3.16], [8.479, 10.209, 5.843], [0.166, 10.284, 0.768], [8.009, 2.123, 4.394], [4.438, 9.4, 4.373], [3.826, 3.211, 1.064], [0.146, 0.424, 6.88], [8.46, 4.781, 2.629], [4.408, 0.879, 2.687], [5.305, 6.918, 4.323], [8.536, 2.22, 6.945], [5.264, 3.195, 4.742], [1.706, 10.163, 9.06], [3.078, 1.396, 8.143], [9.28, 2.223, 1.717], [9.367, 7.711, 5.282], [0.916, 5.844, 8.677], [9.332, 4.299, 10.311], [9.807, 1.242, 9.542], [9.577, 0.192, 3.597], [6.544, 2.258, 1.936], [1.652, 1.027, 2.548], [3.546, 8.443, 9.569], [1.062, 7.776, 10.447], [2.822, 3.716, 3.513], [1.275, 9.685, 4.49], [0.696, 8.355, 7.041], [6.612, 5.1, 0.011], [7.401, 10.618, 0.8], [3.431, 9.593, 6.938], [2.719, 1.193, 5.185], [5.876, 10.295, 8.944], [7.748, 7.377, 2.818], [9.409, 6.844, 0.306], [3.649, 5.046, 9.774], [10.269, 8.364, 2.716], [7.436, 2.357, 9.726], [1.489, 1.996, 10.44], [3.231, 6.779, 7.242]], "Sn": [[4.781, 2.942, 2.846], [4.133, 7.951, 5.89], [6.824, 5.767, 3.562], [1.833, 7.629, 8.561], [7.739, 0.422, 9.695], [8.953, 6.064, 6.39], [9.56, 1.094, 5.514], [0.979, 1.196, 8.614], [2.043, 5.101, 2.343], [3.831, 10.427, 8.784], [9.145, 3.084, 8.71], [2.948, 10.662, 3.706], [6.844, 8.529, 8.297], [6.887, 2.951, 5.944], [4.056, 7.758, 2.896], [7.939, 0.946, 2.598]], "Zn": [[0.083, 5.693, 10.442], [2.385, 3.748, 10.279], [5.283, 10.528, 1.312], [7.223, 8.506, 1.343], [8.714, 8.974, 3.913], [1.611, 10.05, 6.368], [9.568, 6.47, 2.261], [5.068, 7.497, 10.351], [2.862, 1.512, 1.012], [0.296, 10.193, 2.756], [4.777, 4.945, 0.545], [10.661, 1.451, 0.615], [1.567, 2.369, 4.081], [10.215, 8.543, 0.525], [9.633, 9.073, 7.073], [9.487, 3.477, 3.528]]}}, "structure_relaxed_by_dft": {"cubic_cell_side_angstrom": 10.789, "positions_angstrom": {"In": [[7.953, 6.076, 9.614], [1.195, 4.575, 7.004], [6.333, 10.259, 5.261], [2.132, 9.418, 0.281], [4.54, 5.152, 7.908], [7.761, 3.617, 0.842], [4.032, 2.25, 6.421], [0.608, 7.486, 4.591]], "O": [[0.285, 3.015, 8.027], [2.733, 9.173, 2.243], [8.533, 7.389, 7.844], [3.402, 6.313, 1.63], [5.846, 6.705, 8.509], [8.471, 4.801, 7.867], [3.084, 4.038, 6.776], [7.005, 10.089, 3.298], [10.631, 2.682, 4.811], [8.451, 9.78, 8.581], [3.808, 0.058, 0.02], [7.526, 5.004, 5.312], [5.692, 3.533, 7.417], [10.751, 5.582, 5.788], [1.104, 4.488, 0.758], [5.518, 4.794, 2.457], [2.737, 7.239, 4.459], [5.225, 8.447, 1.397], [5.842, 1.128, 6.283], [6.038, 8.541, 6.428], [7.023, 8.013, 10.254], [0.42, 5.842, 3.18], [8.444, 10.189, 5.843], [0.172, 10.271, 0.752], [7.989, 2.122, 4.392], [4.427, 9.378, 4.357], [3.833, 3.204, 1.043], [0.13, 0.394, 6.871], [8.432, 4.773, 2.638], [4.41, 0.876, 2.696], [5.287, 6.889, 4.327], [8.503, 2.203, 6.948], [5.249, 3.198, 4.737], [1.7, 10.13, 9.035], [3.055, 1.39, 8.12], [9.272, 2.238, 1.732], [9.331, 7.695, 5.256], [0.916, 5.804, 8.651], [9.312, 4.295, 10.292], [9.782, 1.238, 9.531], [9.564, 0.193, 3.599], [6.533, 2.259, 1.941], [1.65, 1.036, 2.539], [3.541, 8.421, 9.538], [1.054, 7.744, 10.42], [2.819, 3.698, 3.508], [1.274, 9.65, 4.474], [0.715, 8.326, 7.004], [6.596, 5.112, 0.021], [7.394, 10.6, 0.799], [3.45, 9.571, 6.917], [2.697, 1.167, 5.194], [5.875, 10.292, 8.899], [7.723, 7.365, 2.821], [9.368, 6.837, 0.298], [3.627, 5.091, 9.746], [10.241, 8.344, 2.69], [7.41, 2.363, 9.721], [1.488, 2.006, 10.408], [3.237, 6.76, 7.221]], "Sn": [[4.772, 2.939, 2.838], [4.14, 7.924, 5.871], [6.807, 5.753, 3.567], [1.835, 7.59, 8.534], [7.716, 0.427, 9.67], [8.929, 6.061, 6.377], [9.531, 1.09, 5.515], [0.962, 1.183, 8.604], [2.024, 5.09, 2.361], [3.831, 10.408, 8.761], [9.123, 3.079, 8.697], [2.941, 10.639, 3.692], [6.846, 8.52, 8.267], [6.869, 2.949, 5.94], [4.043, 7.736, 2.888], [7.929, 0.954, 2.599]], "Zn": [[0.087, 5.689, 10.426], [2.374, 3.769, 10.25], [5.289, 10.496, 1.32], [7.218, 8.468, 1.329], [8.687, 8.957, 3.893], [1.636, 10.053, 6.342], [9.539, 6.452, 2.25], [5.056, 7.46, 10.317], [2.862, 1.509, 0.993], [0.297, 10.17, 2.745], [4.762, 4.942, 0.535], [10.655, 1.467, 0.638], [1.554, 2.364, 4.09], [10.185, 8.531, 0.523], [9.646, 9.084, 7.066], [9.49, 3.487, 3.529]]}}, "run_times": ["r²SCAN response to a field in our DFT code, 4 runs (98 to 103 atoms): 27 to 32 s each on one H100."]}